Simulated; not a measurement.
{"formula": "Ba5SnBi2", "space_group": "Pnma", "property": "electric field gradients and quadrupole couplings", "method": {"name": "r²SCAN+rVV10", "program": "dft", "known_error": "In our tests on 74 crystals, 83 quadrupole couplings of various elements lay typically 10% from the measured ones, and within 25% four times in five, though small ones can be far off."}, "notes": ["The gradients are for atoms at rest. Vzz is the tensor's principal value of largest size. A coupling is the size of eQVzz/h, for the isotope's tabulated quadrupole moment Q (Stone, IAEA, INDC(NDS)-0833, 2021, and for Bi arXiv:2503.19488). A site's number counts its element's sites in the structure's order. The gradients are calculated with harder PAW data than usual, which can change the gradients at elements other than Bi by about a tenth.", "Spin–orbit coupling is left out, which can move the gradients at and beside Sn and Bi. In our tests it moved some heavy elements' by next to nothing, and Bi's in Bi₂Se₃ by over half.", "The remaining notes are on the crystal's structure and ground state.", "Without spin–orbit coupling, the gap in r²SCAN+rVV10 of a compound of Pb, Bi or Po can be far wider than the real one, as it is in PbTe and Bi₂Te₃.", "With spin–orbit coupling a gap in r²SCAN+rVV10 is usually too narrow, so it needn't be nearer the real one than the gap without."], "caution": "Some of these results are doubtful; see the notes after them.", "structure": {"cell": {"a": 14.362, "b": 10.74, "c": 9.093}, "sites": [["Ba", "4c", 0.0015, 0.25, 0.0479], ["Ba", "4c", 0.2215, 0.25, 0.3196], ["Ba", "4c", 0.2969, 0.25, 0.8409], ["Ba", "8d", 0.0805, 0.0284, 0.6837], ["Sn", "4c", 0.4883, 0.25, 0.0598], ["Bi", "8d", 0.1688, 0.506, 0.0588]], "relaxed_in": "r²SCAN+rVV10", "starting_structure": "a guess, made by putting other elements into another crystal's structure, and relaxing or resizing it with learned potentials"}, "values": {"sites": {"Ba1": {"Vzz_1e21_V_per_m2": 12.2, "asymmetry": 0.1, "isotope": "137Ba", "quadrupole_coupling_size_MHz": 69.6, "highest_NQR_line_MHz": 34.9}, "Ba2": {"Vzz_1e21_V_per_m2": -4.09, "asymmetry": 0.86, "isotope": "137Ba", "quadrupole_coupling_size_MHz": 23.4, "highest_NQR_line_MHz": 13.0}, "Ba3": {"Vzz_1e21_V_per_m2": 7.35, "asymmetry": 0.04, "isotope": "137Ba", "quadrupole_coupling_size_MHz": 42.0, "highest_NQR_line_MHz": 21.0}, "Ba4": {"Vzz_1e21_V_per_m2": -7.51, "asymmetry": 0.34, "isotope": "137Ba", "quadrupole_coupling_size_MHz": 42.8, "highest_NQR_line_MHz": 21.8}, "Sn": {"Vzz_1e21_V_per_m2": 8.34, "asymmetry": 0.89}, "Bi": {"Vzz_1e21_V_per_m2": 11.3, "asymmetry": 0.99, "isotope": "209Bi", "quadrupole_coupling_size_MHz": 115, "highest_NQR_line_MHz": 17.5}}}, "ground_state": {"method": "r²SCAN+rVV10", "program": "dft", "energy_above_hull_meV_per_atom": 9, "magnetic_order": "none"}, "notes_on_the_results": {"notes": ["By Löwdin's projections, Bi's p orbital along the axis of Vzz holds 1.31 electrons, and the two across it 1.32 each on average. These counts move charge from anions to cations, so they compare only between sites with like neighbours, and to about 0.03 electron. In our tests an imbalance of under 0.2 electron followed the gradient poorly.", "Where the asymmetry is near 1, Vzz's sign and axis say little.", "The remaining notes are on the crystal's structure and ground state.", "The ground state's band edges weren't searched for again with spin–orbit coupling, so its gap with that may be too wide."]}, "run_times": {"this_property": ["r²SCAN+rVV10 single point with electric field gradients (32 atoms, 36 k-points, 800 eV cutoff): 2.3 min on 16 vCPUs (AMD EPYC).", "r²SCAN+rVV10 single point (32 atoms, 36 k-points): 63 s on 16 vCPUs (AMD EPYC).", "Together these used 54 vCPU-minutes."]}}